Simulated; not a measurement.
{"formula": "ErMoO4Cl", "space_group": "C2/m", "property": "point defect", "of": {"defect": "Cl on O's site", "site": ["O", "8j", 0.2006, 0.309, 0.1534]}, "method": {"name": "HSE06 supercell at one k-point, with the atoms held where r²SCAN left them after a search in PBEsol, and corrected for its size", "program": "VASP 6.6.1, with our DFT code for the band gap and the permittivities, and pydefect 0.10.1 for the correction"}, "notes": ["Charges from +1 to −1 were calculated, in a supercell of 56 atoms whose images lie 9.9 Å apart. There, at one mean-value k-point, away from Γ, VASP relaxed twelve defect structures with PBEsol, and then, with r²SCAN, the best at each charge that the defect held. A relaxation stops, often at its first step in the second functional, once it is predicted to gain under 4 meV more in the first or 8 meV in the second, and that gain is counted. One that runs out of steps may have up to 50 meV left. The size correction (after Kumagai and Oba) uses a static permittivity of 8.2 to 10.2 by axis. Of three sites it is on the one that is lowest at a charge of +1, by 0.09 and 0.38 eV in PBEsol. Its other charges were started only there, and on another site its levels may differ.", "Only the nearest neighbours are listed, so longer bonds may be left out.", "In such a compound of Mo, HSE06's gap may be too wide as well as too narrow, and the levels' depths err with it.", "The remaining notes are on the crystal's structure and ground state.", "Er is calculated as trivalent, with its 4f electrons held in the core, so their moment and levels are left out. Its PAW file is pslibrary's, regenerated with an added f projector that was set by agreement with VASP.", "The gap in r²SCAN is usually too narrow, but the 4f levels that are left out, above all Pr's and Tb's, can really lie inside a wide gap, and make the real one narrower still."], "caution": "Some of these results are doubtful; see the notes after them.", "values": {"host_band_gap_eV": 3.76, "stable_charges": [1, 0], "transition_levels": [{"charges": "+1/0", "above_valence_band_eV": 2.23, "below_conduction_band_eV": 1.53}]}, "structure": {"cell": {"a": 10.157, "b": 7.162, "c": 6.785, "beta": 107.41}, "sites": [["Er", "4i", 0.2229, 0, 0.1105], ["Mo", "4i", 0.3626, 0, 0.7314], ["O", "4i", 0.2954, 0, 0.4636], ["O", "4i", 0.4569, 0, 0.1989], ["O", "8j", 0.2006, 0.309, 0.1534], ["Cl", "4i", 0.0093, 0, 0.7645]], "relaxed_in": "r²SCAN", "starting_structure": "a calculated one from the Materials Project"}, "ground_state": {"method": "r²SCAN", "program": "our DFT code", "energy_above_hull_meV_per_atom": 0, "magnetic_order_without_4f_moments": "none"}, "notes_on_the_results": {"notes": ["VASP then ran HSE06 on three of the defect's structures and on the perfect cell, with the atoms held. Those are the states that were stable in r²SCAN or might become so, and the hybrid hasn't tested any other charge. The valence-band top is the perfect cell's highest level, moved by r²SCAN's step from its k-point to the true top, and the gap of 3.8 eV is HSE06's by our DFT code. The 4f electrons of Er are held in the core, so any band edge, level or trapping that they would bring is left out.", "As the Fermi level rises through the gap, the defect's charge goes from +1 to 0. (+1/0) lies 2.23 eV above the valence-band top and 1.53 eV below the conduction-band bottom. No negative state was found to be stable in the gap.", "Counting from the valence-band top, the study from r²SCAN's energies, in the same gap, has (+1/0) at 2.36 eV.", "At a charge of +1, it has 1 Mo at 2.52 Å, 2 Er at 2.64 to 2.85 Å and 4 O at 2.79 to 2.95 Å, where O had 1 Mo at 1.79 Å, 2 Er at 2.25 to 2.55 Å and 4 O at 2.74 to 3.01 Å, and lies 0.5 Å off the site, and one Mo atom has moved 1.0 Å away from the defect's site. At a charge of 0, with one unpaired electron and 85% of the atoms' spin on one Mo, it has 1 Mo at 2.45 Å, 2 Er at 2.62 to 2.87 Å and 2 O at 2.85 to 2.94 Å, where O had 1 Mo at 1.79 Å, 2 Er at 2.25 to 2.55 Å and 2 O at 2.74 to 3.01 Å, and lies 0.5 Å off the site, and one Mo atom has moved 0.9 Å away from the defect's site.", "At a charge of −1 the extra electrons spread widely from each of the search's usual starting structures that settled in PBEsol, whose conduction band lies too low. So three distorted starting structures were relaxed again at a k-point where that band lies 0.18 eV higher. None gave a settled structure with those electrons localised in the gap. A DX centre isn't ruled out."], "on_the_method": {"known_error": "This sort of defect wasn't checked systematically, but donors' levels deeper than 0.1 eV were 0.3 eV from measured ones on average, and anion vacancies' 0.5 eV."}}, "run_times": {"this_property": ["Our DFT code, r²SCAN single point (14 atoms, 48 k-points): 9 s on 4 vCPUs (AMD EPYC).", "Our DFT code, HSE06 single point with band energies (14 atoms, 48 k-points, bands at 5 k-points): 2.3 min on 16 vCPUs (AMD EPYC).", "Our DFT code, r²SCAN single point with band energies (14 atoms, 84 k-points, bands at 4 k-points): 12 s on 4 vCPUs (AMD EPYC).", "Our DFT code, r²SCAN DFPT Γ-point phonons, permittivity and Born charges with their ground state (14 atoms, 48 k-points): 4.8 min on 16 vCPUs (AMD EPYC).", "pydefect, finite-size charge corrections, 13 runs: 2 to 4 s each on 4 vCPUs, summing to 32 s.", "Its runs, timed or not, include those on the perfect crystal, and the semilocal search for the defect's structures."]}}